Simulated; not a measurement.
{"formula": "Li2UZr2Se6", "space_group": "C2/m", "property": "orbital make-up of the electronic states", "method": {"name": "r²SCAN, with Löwdin's projections of the states", "program": "our DFT code", "known_error": "In our tests on 61 crystals, our DFT code and VASP agreed within 0.05 eV on a centre and 1 point on a share nine times in ten, but another choice of orbitals often changes a share by 10 to 60% of itself, and typically moves a centre by 0.1 eV, or by 0.3 for an early metal's d and 0.7 for a metal's p."}, "notes": ["Our DFT code projects the states on free atoms' orbitals, made orthogonal by Löwdin's method, and our own script averages over energy, so counts and shares are approximate.", "A shell's centre is the mean energy of the middle 80% of its filled states, over all its element's atoms, and its marks are the means around their 10% and 90% points. Its count includes its share of the bonds, so a formally empty shell has one too.", "Energies are from the Fermi level, and states are counted down to −12 eV, or −17 for U 6d, Zr 4d and Se 4p. A shell may have gaps between its marks, so its centre is a mean and needn't be a level. Weight in a distant band can pull a mark far out, and the centre too.", "In reality the 5f states of U are much changed by spin–orbit coupling and by correlation, which are left out, so their figures are only a rough guide.", "Densities of states are of both spins, and are converged to about 5%, except beside narrow peaks and in dips. Those at the Fermi level are averaged over about 0.1 eV, so beside a steep edge they take in its tail.", "The rest of the states lies in shells that aren't named, such as most elements' outer s, or in no orbital, as between the atoms. Most metals' empty p shells aren't projected on, so their neighbours' counts and shares take in part of that weight.", "The d shell of U is wide enough to take in part of the neighbours' states, so its weight in the filled states and at the Fermi level can be too high.", "These states are calculated without spin–orbit coupling, which would split Se 4p.", "The remaining notes are on the crystal's structure and ground state.", "A partly filled 5f shell has several states in r²SCAN, and a calculation can end in one that is up to 0.1 eV per atom above the lowest, with another gap and another ranking of the magnetic orders. In our tests, r²SCAN's volumes for metals with moments on uranium ran from 4% too small to 7% too large.", "DFT can miss strong correlation in the 5f bands of uranium, so the real states at the Fermi level may be quite different.", "r²SCAN can give a metal moments that are too large, or that the real one lacks, and can choose the wrong order."], "caution": "The crystal's structure or ground state is in some doubt; see the notes after the results.", "values": {"filled_shells": {"U 6d": {"electrons_per_atom": 2.4, "centre_eV": null, "lower_mark_eV": null, "upper_mark_eV": -1.9}, "U 5f": {"electrons_per_atom": 3.0, "centre_eV": -1.0, "lower_mark_eV": -3.1, "upper_mark_eV": -0.5}, "Zr 4d": {"electrons_per_atom": 2.7, "centre_eV": null, "lower_mark_eV": null, "upper_mark_eV": -0.5}, "Se 4p": {"electrons_per_atom": 4.6, "centre_eV": -3.81, "lower_mark_eV": -5.2, "upper_mark_eV": -2.5}}, "states_at_the_fermi_level_per_eV_per_atom": 0.33, "mean_states_per_eV_per_atom_in_ranges_from_the_fermi_level": {"−1.5 to 0 eV": 0.24, "−0.3 to 0 eV": 0.2, "0 to 0.3 eV": 0.5, "0 to 1.5 eV": 0.84}, "shares_at_the_fermi_level_percent": {"Zr 4d": 55, "Se 4p": 14, "U 6d": 13, "U 5f": 12, "the rest": 5}, "states_at_the_fermi_level_per_eV_per_atom_of_its_element": {"U 6d": 0.48, "U 5f": 0.43, "Zr 4d": 1.02, "Se 4p": 0.087}}, "structure": {"cell": {"a": 6.729, "b": 11.766, "c": 6.924, "beta": 109.02}, "sites": [["Li", "4g", 0, 0.1654, 0], ["U", "2c", 0, 0, 0.5], ["Zr", "4h", 0, 0.3349, 0.5], ["Se", "4i", 0.2671, 0, 0.2487], ["Se", "8j", 0.2442, 0.3236, 0.2522]], "relaxed_in": "r²SCAN", "starting_structure": "a calculated one from the Alexandria database"}, "ground_state": {"method": "r²SCAN", "program": "our DFT code", "energy_above_hull_meV_per_atom": 36, "magnetic_order": "antiferromagnetic", "kind_of_order_is_decided_in_this_method": false}, "notes_on_the_results": {"notes": ["Part of U 6d lies far down, among the s bands, which pull its lower mark down to −13.9 eV, and can pull its centre too, which comes out at −5.17 eV, so neither is given as a value.", "Part of Zr 4d lies far down, among the s bands, which pull its lower mark down to −9.1 eV, and can pull its centre too, which comes out at −3.74 eV, so neither is given as a value.", "Within 1.5 eV of the Fermi level the density of states, per eV and atom and averaged over about 0.1 eV, is highest (1.42) at the upper end of that range. Unaveraged, it is under 0.002, as in a gap or a very light band, from about −1.88 to −0.93 eV.", "The remaining notes are on the crystal's structure and ground state.", "The ground state's moments on uranium are the spins alone, without the orbital moments that spin–orbit coupling brings. The real moments on uranium, and their order, may be quite different, and in many such metals they vanish.", "The magnetic order is undecided, since the lowest states are too close to rank with confidence."]}, "run_times": {"this_property": ["Our DFT code, r²SCAN single point with density of states (22 atoms, 108 k-points, 720-point k-mesh for the density of states, spin-polarised): 6.2 min on 16 vCPUs (AMD EPYC)."]}}